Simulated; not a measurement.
{"formula": "CaYSc2Se4", "space_group": "P2/m", "property": "electric field gradients and quadrupole couplings", "method": {"name": "r²SCAN", "program": "dft", "known_error": "In our tests on 74 crystals, 83 quadrupole couplings of various elements lay typically 10% from the measured ones, and within 25% four times in five, though small ones can be far off."}, "notes": ["The gradients are for atoms at rest. Vzz is the tensor's principal value of largest size. A coupling is the size of eQVzz/h, for the isotope's tabulated quadrupole moment Q (Stone, IAEA, INDC(NDS)-0833, 2021). A site's number counts its element's sites in the structure's order."], "caution": "Some of these results are doubtful; see the notes after them.", "values": {"sites": {"Ca": {"Vzz_1e21_V_per_m2": -0.15, "asymmetry": 0.32, "isotope": "43Ca", "quadrupole_coupling_size_MHz": 0.152, "highest_NQR_line_MHz": 0.032}, "Y": {"Vzz_1e21_V_per_m2": -0.13, "asymmetry": 0.43}, "Sc1": {"Vzz_1e21_V_per_m2": 0.21, "asymmetry": 0.46, "Vzz_axis": "along c", "isotope": "45Sc", "quadrupole_coupling_size_MHz": 1.1, "highest_NQR_line_MHz": 0.23}, "Sc2": {"Vzz_1e21_V_per_m2": 0.18, "asymmetry": 0.76, "Vzz_axis": "along b", "isotope": "45Sc", "quadrupole_coupling_size_MHz": 0.98, "highest_NQR_line_MHz": 0.197}, "Se1": {"Vzz_1e21_V_per_m2": -1.28, "asymmetry": 0.07}, "Se2": {"Vzz_1e21_V_per_m2": 1.3, "asymmetry": 0.37}}}, "structure": {"cell": {"a": 6.913, "b": 3.976, "c": 6.912, "beta": 109.34}, "sites": [["Ca", "1a", 0, 0, 0], ["Y", "1f", 0, 0.5, 0.5], ["Sc", "1e", 0.5, 0.5, 0], ["Sc", "1g", 0.5, 0, 0.5], ["Se", "2m", 0.265, 0, 0.7545], ["Se", "2n", 0.2656, 0.5, 0.2562]], "relaxed_in": "r²SCAN", "starting_structure": "a calculated one from the Alexandria database"}, "ground_state": {"method": "r²SCAN", "program": "dft", "energy_above_hull_meV_per_atom": 42, "magnetic_order": "none"}, "notes_on_the_results": {"notes": ["At Sc1, a coarser mesh of k-points changes the gradient by 11%.", "At Sc2, a coarser mesh of k-points changes the gradient by 16%.", "At Ca, Y, Se1 and Se2, a coarser mesh of k-points may change the gradient by up to a quarter, or by 0.04 × 10²¹ V/m² where it is small."]}, "run_times": {"this_property": ["r²SCAN single point with electric field gradients, 2 runs (8 atoms): 9 s (1,008 k-points) and 39 s (2,304 k-points) on 16 vCPUs (AMD EPYC)."]}}